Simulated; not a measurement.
{"formula": "CoSn2", "space_group": "C2/m", "property": "orbital make-up of the electronic states", "method": {"name": "r²SCAN, with Löwdin's projections of the states", "program": "our DFT code", "known_error": "In our tests on 61 crystals, our DFT code and VASP agreed within 0.05 eV on a centre and 1 point on a share nine times in ten, but another choice of orbitals often changes a share by 10 to 60% of itself, and typically moves a centre by 0.1 eV, or by 0.3 for an early metal's d and 0.7 for a metal's p."}, "notes": ["Our DFT code projects the states on free atoms' orbitals, made orthogonal by Löwdin's method, and our own script averages over energy, so counts and shares are approximate.", "A shell's centre is the mean energy of the middle 80% of its filled states, over all its element's atoms, and its marks are the means around their 10% and 90% points. Its count includes its share of the bonds, so a formally empty shell has one too.", "Energies are from the Fermi level, and states are counted down to −12 eV, or −17 for Sn 5s and Sn 5p. A shell may have gaps between its marks, so its centre is a mean and needn't be a level. Weight in a distant band can pull a mark far out, and the centre too.", "Densities of states are of both spins, and are converged to about 5%, except beside narrow peaks and in dips. Those at the Fermi level are averaged over about 0.1 eV, so beside a steep edge they take in its tail.", "The rest of the states lies in shells that aren't named, such as most elements' outer s, or in no orbital, as between the atoms. Most metals' empty p shells aren't projected on, so their neighbours' counts and shares take in part of that weight.", "These states are calculated without spin–orbit coupling, which would split Sn 5p.", "The remaining notes are on the crystal's structure and ground state.", "r²SCAN puts the magnetic metals Cr, Fe and Co too low in energy beside many of their compounds, so one that has been made can seem unstable, most of all where that element is among its competing phases. r²SCAN puts grey tin, the reference for Sn, about 0.1 eV per atom too far below white tin, the metal (against the real difference in Mehl et al., arXiv:2010.07168). So a metal's formation energy can be about 0.1 eV too high for each Sn atom, as our fit to measured intermetallics also finds, with a wide scatter. That changes its energy above the hull only where elemental Sn is a competing phase.", "r²SCAN can give a metal moments that are too large, or that the real one lacks, and can choose the wrong order."], "caution": "The crystal's structure or ground state is in some doubt; see the notes after the results.", "structure": {"cell": {"a": 9.346, "b": 3.946, "c": 7.422, "beta": 121.78}, "sites": [["Co", "4i", 0.1373, 0, 0.167], ["Sn", "4i", 0.1773, 0, 0.5764], ["Sn", "4i", 0.4054, 0, 0.1147]], "relaxed_in": "r²SCAN", "starting_structure": "a calculated one from the Alexandria database"}, "values": {"filled_shells": {"Co 3d": {"electrons_per_atom": 8.0, "centre_eV": -1.92, "lower_mark_eV": -3.5, "upper_mark_eV": -0.6}, "Sn 5s": {"electrons_per_atom": 1.5, "centre_eV": -7.27, "lower_mark_eV": -10.6, "upper_mark_eV": -2.4}, "Sn 5p": {"electrons_per_atom": 2.6, "centre_eV": -3.76, "lower_mark_eV": -8.7, "upper_mark_eV": -0.9}}, "states_at_the_fermi_level_per_eV_per_atom": 0.4, "mean_states_per_eV_per_atom_in_ranges_from_the_fermi_level": {"−1.5 to 0 eV": 0.86, "−0.3 to 0 eV": 0.42, "0 to 0.3 eV": 0.42, "0 to 1.5 eV": 0.51}, "shares_at_the_fermi_level_percent": {"Co 3d": 54, "Sn 5p": 33, "Sn 5s": 9, "the rest": 4}, "states_at_the_fermi_level_per_eV_per_atom_of_its_element": {"Co 3d": 0.65, "Sn 5s": 0.055, "Sn 5p": 0.2}}, "ground_state": {"method": "r²SCAN", "program": "our DFT code", "energy_above_hull_meV_per_atom": 144, "magnetic_order": "ferromagnetic"}, "notes_on_the_results": {"notes": ["Within 1.5 eV of the Fermi level the density of states, per eV and atom and averaged over about 0.1 eV, is highest (1.23) at −0.70 eV. Within 1.5 eV of the Fermi level it is lowest (0.40) at +0.05 eV.", "The remaining notes are on the crystal's structure and ground state.", "Another structure of this formula, one built by analogy with a form of IrSn₂, in space group Fm-3m, lies 86 meV per atom below the crystal.", "Another structure of this formula, a measured one (COD 1524261) in space group I4/mcm, lies 30 meV per atom below the crystal."]}, "run_times": {"this_property": ["Our DFT code, r²SCAN single point with density of states (6 atoms, 10×10×10 k-mesh, 19×19×19 k-mesh for the density of states, spin-polarised): 2.3 min on 16 vCPUs (AMD EPYC)."]}}